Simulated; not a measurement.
{"formula": "FeCo5", "space_group": "P-1", "property": "electric field gradients and quadrupole couplings", "method": {"name": "r²SCAN", "program": "dft", "known_error": "In our tests on 74 crystals, none a known magnet or with a U, 83 quadrupole couplings lay typically 10% from the measured ones, but small ones can be far off, and in four salts with nearly degenerate d orbitals Fe's Mössbauer splittings were mostly 1.6 to 3 times too large."}, "notes": ["The gradients are for atoms at rest. Vzz is the tensor's principal value of largest size. A coupling is the size of eQVzz/h, for the isotope's tabulated quadrupole moment Q (Stone, IAEA, INDC(NDS)-0833, 2021). A site's number counts its element's sites in the structure's order.", "The gradients are those of the magnetic state, whose order, uneven filling of the orbitals or slight distortion can give a site a gradient or an asymmetry that the structure's symmetry forbids. Where it makes a site's atoms differ, the largest is given. An NQR line leaves out the hyperfine field of that order, which would split it.", "The remaining notes are on the crystal's structure and ground state.", "r²SCAN puts the magnetic metals Cr, Fe and Co too low in energy beside many of their compounds, so one that has been made can seem unstable, most of all where that element is among its competing phases.", "r²SCAN can give a metal moments that are too large, or that the real one lacks, and can choose the wrong order."], "caution": "Some of these results are doubtful; see the notes after them.", "structure": {"cell": {"a": 2.436, "b": 4.663, "c": 6.123, "alpha": 77.94, "beta": 82.46, "gamma": 79.98}, "sites": [["Fe", "1a", 0, 0, 0], ["Co", "1e", 0.5, 0.5, 0], ["Co", "2i", 0.1631, 0.167, 0.334], ["Co", "2i", 0.3293, 0.3334, 0.6682]], "relaxed_in": "r²SCAN", "starting_structure": "a calculated one from the Alexandria database"}, "values": {"sites": {"Fe": {"Vzz_1e21_V_per_m2": -1.59, "asymmetry": 0.15}, "Co1": {"Vzz_1e21_V_per_m2": -1.46, "asymmetry": 0.19, "Vzz_axis": "towards a neighbouring Fe", "isotope": "59Co", "quadrupole_coupling_size_MHz": 14.9, "highest_NQR_line_MHz": 3.17}, "Co2": {"Vzz_1e21_V_per_m2": -0.97, "asymmetry": 0.32, "Vzz_axis": "along its bonds to Co and Fe", "isotope": "59Co", "quadrupole_coupling_size_MHz": 9.81, "highest_NQR_line_MHz": 2.08}, "Co3": {"Vzz_1e21_V_per_m2": -1.14, "asymmetry": 0.24, "Vzz_axis": "along its bonds to Co and Fe", "isotope": "59Co", "quadrupole_coupling_size_MHz": 11.6, "highest_NQR_line_MHz": 2.46}}}, "ground_state": {"method": "r²SCAN", "program": "dft", "energy_above_hull_meV_per_atom": 17, "magnetic_order": "ferromagnetic"}, "notes_on_the_results": {"notes": ["By Löwdin's projections, Co1's d orbitals hold 7.73 electrons, and dxy + dx²−y² − (dxz + dyz)/2 − dz² is −0.05, with z along the axis of Vzz; Co2's d orbitals hold 7.72 electrons, and dxy + dx²−y² − (dxz + dyz)/2 − dz² is −0.03, with z along the axis of Vzz; Co3's d orbitals hold 7.73 electrons, and dxy + dx²−y² − (dxz + dyz)/2 − dz² is −0.04, with z along the axis of Vzz. These counts move charge from anions to cations, so they compare only between sites with like neighbours, and to about 0.03 electron. A positive imbalance makes Vzz more positive, but uneven p orbitals, which aren't counted, often outweigh it.", "At Fe, a coarser mesh of k-points may change the gradient by up to a quarter, or by 0.04 × 10²¹ V/m² where it is small."]}, "run_times": {"this_property": ["r²SCAN single point with electric field gradients, 2 runs (6 atoms, spin-polarised): 2.9 min (2,912 k-points) and 6.9 min (6,120 k-points) on 16 vCPUs (Intel Xeon).", "r²SCAN single point (6 atoms, 1,400 k-points, spin-polarised): 90 s on 16 vCPUs (Intel Xeon).", "Together these used 3.0 vCPU-hours."]}}